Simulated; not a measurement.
{"material": "amorphous SiO₂/largely crystalline HfO₂ with an oxide layer of Ce, at 3.6×10¹⁴ cations/cm²", "family": "thinner and thicker dipole layers between amorphous silica and largely crystalline hafnia", "design": {"dopant": "Ce", "codopant": null, "share": 50, "cations": 4}, "added_cations_1e14_per_cm2": {"Ce": 3.63}, "method": "Learned potentials made this structure. NEP89 quenched the two films, and PET-MAD relaxed them, and then, with every mass set to 25 u, melted the middle of the stack at 5000 K, held it at 3200 K for 4.5 ps, cooled it to 1400 K in 9 ps and then to 100 K, and relaxed it. r²SCAN at 500 eV (PAW, Γ point, dipole correction) then relaxed it for up to 12 steps, towards 0.12 eV/Å. Atoms tagged 0 stayed where the potentials put them, and those tagged 2 moved as one body. The undoped stacks' and crystalline oxides' values were calculated beforehand in the DFT code, with the same PAW files. A threshold shift is the vacuum step of a blank, which is the same stack with a layer of HfO₂, less this stack's. The blank's layer has as many cations as this one. What HSE06 adds to the blank is taken from a blank with eight. No cell was tested for whether bonds still join the silica to the hafnia.", "check_against_measurements": "At this dose the method failed its check. With La, Al and Y, mean shifts from the blank were 0.165 V off, where predicting no shift gives 0.166, though the three came out in the measured order. From the stack with no layer, which wasn't the check's zero, they were 0.05 V off. The measured values were interpolated or scaled from other doses, and the other elements and quantities are unchecked at this one. No measured shift was compared for Ce.", "limits": "There is no silicon channel, gate metal or fixed charge, and the layer was put at the interface by hand. The potentials have no explicit long-range electrostatics. PET-MAD's energies favour large dipoles more than r²SCAN's do, so it probably exaggerates differences between layers. The slab's free faces can set its gap. The melt's height is fixed by an assumed volume for each oxide, which the added thickness mostly repeats.", "note": "This is one small glass. Its step scatters from glass to glass by 0.6 to 1.2 V, depending on the layer, so only the mean of many is a prediction. A state's shares are as the DFT code divides it among the atoms, and another division would give other shares.", "zero_of_the_shifts": "The blank only adds HfO₂ to HfO₂, which should shift nothing, yet its vacuum step lies 0.21 ± 0.05 V from that of the stack with no layer, for an unknown cause. So the zero of these shifts is unsure by about that much, and those from the blank were mostly more negative than the measured ones.", "threshold_shift_of_all_cells_V": {"mean": -0.343, "standard_error": 0.061, "cells": 125, "mean_from_the_stack_with_no_layer": -0.133}, "r2SCAN": {"vacuum_step_hafnia_less_silica_eV": -2.028, "slab_gap_eV": 1.708, "highest_filled_state_shares": {"O": 0.94, "Si": 0.01, "Hf": 0.03, "Ce": 0.02}, "lowest_empty_state_shares": {"O": 0.03, "Si": 0.0, "Hf": 0.0, "Ce": 0.97}, "threshold_shift_V": 0.149, "largest_force_left_eV_per_angstrom": 0.09, "dopants": {"Ce": {"effective_coordination_number": 4.37, "oxygen_bond_angstrom": 2.211, "share_of_its_oxygens_on_Si": 0.53, "share_of_its_oxygens_on_Hf": 0.53}}, "Si_O_Si_bridges": 40, "oxygens_on_one_Si": 16, "O_O_bonds": 0}, "structure_from_the_learned_potentials": {"cell_angstrom": [10.5, 10.5, 28.0], "elements": "O Si Si O O Si Si O O Si O O O O O O Si Si O O O O O Si O O O O O Si O O Si Si Si O O O O O Si O Si O O Si O Si O O O O O O Si Si Si O Si O Si O O O O O Si Si Si O O O O O Hf O O O O O Hf O Hf O Hf O O O O Hf O O O O O Hf O Hf Hf O Hf O O Hf Hf O O O O Hf O O Hf O O Hf Hf O Hf Hf O Hf Hf O O O Hf O O O O Hf O Hf O O Hf Hf O O O O O O Ce O O O O O O Ce Ce O O Ce", "tags": "100010010110110111110011000011111010011100101100100110011100101100100111222212212121221211222221122221211212112212211212111111212112211222111111111111111111", "positions_angstrom": [[0.428, 1.864, 10.949], [0.858, 0.258, 6.558], [0.683, 7.931, 6.21], [0.767, 7.976, 7.84], [7.247, 1.65, 10.321], [5.648, 7.048, 6.464], [1.409, 3.101, 6.623], [2.206, 7.77, 12.483], [6.904, 7.275, 5.412], [1.854, 1.433, 11.623], [7.982, 10.047, 11.504], [8.52, 2.298, 8.085], [1.546, 1.727, 13.205], [2.248, 9.288, 14.839], [2.857, 6.079, 7.93], [2.447, 10.45, 11.629], [2.512, 3.2, 19.022], [5.665, 2.335, 13.882], [8.152, 5.688, 12.33], [2.0, 8.594, 9.955], [10.346, 3.455, 6.364], [1.143, 9.414, 5.676], [8.858, 1.905, 12.468], [9.397, 9.303, 11.188], [4.306, 6.373, 5.808], [8.108, 4.556, 6.864], [7.948, 8.412, 7.497], [8.141, 2.042, 5.612], [9.226, 7.665, 11.256], [7.923, 2.83, 9.498], [9.075, 3.531, 10.401], [2.241, 4.904, 10.15], [5.361, 7.98, 10.384], [8.178, 8.204, 5.876], [7.562, 1.094, 11.814], [1.36, 10.481, 8.081], [1.685, 6.778, 5.682], [2.847, 2.304, 10.652], [6.12, 9.118, 9.447], [10.413, 9.814, 12.319], [8.206, 0.493, 6.166], [6.148, 6.028, 7.612], [9.899, 2.924, 11.663], [6.993, 0.261, 7.26], [3.299, 10.067, 17.322], [2.684, 8.874, 11.403], [1.627, 2.932, 8.21], [8.802, 3.104, 6.689], [10.021, 9.565, 9.707], [5.395, 8.51, 7.194], [6.852, 3.969, 9.115], [4.323, 8.757, 11.333], [4.5, 6.7, 9.808], [9.749, 0.4, 6.68], [2.838, 5.842, 6.336], [2.599, 3.392, 9.486], [7.998, 6.573, 10.973], [3.789, 3.565, 16.306], [6.639, 9.308, 7.929], [1.596, 1.596, 5.99], [2.284, 10.326, 16.013], [2.412, 4.269, 6.05], [6.578, 7.312, 11.176], [4.126, 2.85, 13.591], [9.667, 7.594, 5.686], [8.064, 9.692, 5.171], [3.517, 5.545, 9.28], [0.899, 9.18, 8.931], [7.376, 5.182, 8.181], [8.134, 6.078, 9.39], [0.073, 4.069, 12.572], [4.042, 4.004, 8.932], [4.695, 6.506, 21.018], [4.365, 8.255, 22.829], [3.216, 10.006, 22.403], [7.174, 4.756, 22.782], [10.458, 2.031, 15.605], [9.618, 8.258, 22.826], [7.216, 10.009, 20.823], [4.923, 8.532, 15.591], [0.553, 1.256, 21.296], [5.613, 1.238, 15.128], [5.809, 4.755, 21.304], [8.484, 6.778, 17.877], [3.219, 3.005, 22.4], [1.922, 4.761, 22.779], [9.055, 5.72, 14.951], [7.222, 6.5, 20.821], [5.841, 10.263, 17.204], [7.257, 10.013, 18.615], [4.692, 3.006, 21.01], [4.691, 10.008, 21.018], [9.944, 6.509, 21.013], [1.92, 1.256, 22.769], [9.617, 4.761, 22.829], [1.652, 9.819, 18.756], [6.404, 4.715, 19.106], [8.472, 6.506, 22.406], [5.807, 1.258, 21.308], [9.615, 1.252, 22.824], [8.471, 3.007, 22.411], [6.242, 5.559, 16.189], [1.967, 3.01, 20.816], [4.522, 1.567, 16.895], [4.959, 4.821, 17.395], [7.223, 3.006, 20.825], [2.999, 8.202, 18.887], [9.943, 3.01, 21.021], [0.635, 1.045, 19.211], [10.254, 2.06, 17.562], [9.937, 10.006, 21.008], [7.176, 8.256, 22.775], [6.808, 9.532, 15.42], [1.967, 10.003, 20.816], [1.971, 6.505, 20.816], [7.216, 2.764, 18.724], [8.726, 5.532, 19.167], [4.362, 1.26, 22.828], [4.566, 8.386, 17.617], [3.219, 6.505, 22.404], [5.083, 6.335, 13.716], [6.944, 5.647, 14.312], [1.806, 6.506, 18.478], [5.978, 8.389, 19.077], [1.294, 3.221, 17.966], [1.902, 5.499, 14.299], [0.558, 4.76, 21.302], [5.968, 2.933, 17.252], [1.924, 8.258, 22.773], [3.177, 4.687, 18.936], [0.535, 8.27, 19.216], [8.47, 10.005, 22.405], [7.173, 1.26, 22.784], [9.284, 7.392, 16.095], [3.754, 6.54, 17.142], [4.364, 4.752, 22.823], [0.557, 8.259, 21.298], [5.805, 8.257, 21.304], [3.474, 1.966, 18.679], [6.098, 1.144, 19.268], [8.924, 3.716, 18.184], [8.488, 1.156, 18.252], [0.67, 6.922, 16.94], [8.248, 0.004, 14.422], [10.245, 0.197, 14.244], [6.569, 3.669, 14.065], [0.292, 5.238, 19.249], [2.829, 1.308, 15.69], [10.27, 8.011, 14.425], [6.249, 1.357, 12.685], [8.169, 9.203, 16.926], [2.328, 3.305, 14.577], [3.428, 7.266, 14.36], [7.453, 7.728, 14.888], [0.857, 10.368, 16.854], [10.456, 6.218, 13.272]]}, "structure_after_r2SCAN": {"cell_angstrom": [10.5, 10.5, 28.0], "elements": "O Si Si O O Si Si O O Si O O O O O O Si Si O O O O O Si O O O O O Si O O Si Si Si O O O O O Si O Si O O Si O Si O O O O O O Si Si Si O Si O Si O O O O O Si Si Si O O O O O Hf O O O O O Hf O Hf O Hf O O O O Hf O O O O O Hf O Hf Hf O Hf O O Hf Hf O O O O Hf O O Hf O O Hf Hf O Hf Hf O Hf Hf O O O Hf O O O O Hf O Hf O O Hf Hf O O O O O O Ce O O O O O O Ce Ce O O Ce", "tags": "100010010110110111110011000011111010011100101100100110011100101100100111222212212121221211222221122221211212112212211212111111212112211222111111111111111111", "positions_angstrom": [[0.456, 1.711, 10.888], [0.858, 0.258, 6.558], [0.683, 7.931, 6.21], [0.767, 7.976, 7.84], [7.274, 1.567, 10.259], [5.648, 7.048, 6.464], [1.409, 3.101, 6.623], [2.251, 7.627, 12.364], [6.904, 7.275, 5.412], [1.898, 1.347, 11.566], [8.028, 9.908, 11.449], [8.52, 2.298, 8.085], [1.582, 1.628, 13.147], [2.42, 9.09, 14.665], [2.857, 6.079, 7.93], [2.525, 10.38, 11.607], [2.712, 2.886, 18.903], [5.74, 2.115, 13.781], [8.201, 5.536, 12.24], [2.035, 8.585, 9.914], [10.346, 3.455, 6.364], [1.143, 9.414, 5.676], [8.89, 1.756, 12.401], [9.444, 9.175, 11.165], [4.306, 6.373, 5.808], [8.108, 4.556, 6.864], [7.948, 8.412, 7.497], [8.141, 2.042, 5.612], [9.291, 7.542, 11.241], [7.907, 2.806, 9.482], [9.089, 3.448, 10.387], [2.277, 4.872, 10.153], [5.409, 7.924, 10.372], [8.178, 8.204, 5.876], [7.604, 0.952, 11.721], [1.36, 10.481, 8.081], [1.685, 6.778, 5.682], [2.863, 2.266, 10.618], [6.133, 9.088, 9.45], [10.495, 9.655, 12.272], [8.206, 0.493, 6.166], [6.148, 6.028, 7.612], [9.924, 2.771, 11.593], [6.993, 0.261, 7.26], [3.461, 9.765, 17.144], [2.731, 8.8, 11.359], [1.627, 2.932, 8.21], [8.802, 3.104, 6.689], [10.011, 9.508, 9.688], [5.395, 8.51, 7.194], [6.852, 3.969, 9.115], [4.373, 8.672, 11.352], [4.54, 6.647, 9.805], [9.749, 0.4, 6.68], [2.838, 5.842, 6.336], [2.622, 3.369, 9.463], [8.036, 6.49, 10.94], [3.958, 3.313, 16.21], [6.639, 9.308, 7.929], [1.596, 1.596, 5.99], [2.432, 10.085, 15.871], [2.412, 4.269, 6.05], [6.639, 7.263, 11.156], [4.21, 2.64, 13.495], [9.667, 7.594, 5.686], [8.064, 9.692, 5.171], [3.536, 5.517, 9.259], [0.899, 9.18, 8.931], [7.376, 5.182, 8.181], [8.18, 6.052, 9.354], [0.127, 3.894, 12.505], [4.055, 3.98, 8.893], [4.91, 6.186, 20.877], [4.58, 7.935, 22.688], [3.431, 9.686, 22.262], [7.388, 4.436, 22.642], [10.544, 1.83, 15.531], [9.833, 7.939, 22.686], [7.431, 9.689, 20.683], [5.084, 8.229, 15.452], [0.767, 0.936, 21.156], [5.697, 1.011, 15.007], [6.024, 4.435, 21.164], [8.693, 6.457, 17.766], [3.434, 2.685, 22.26], [2.136, 4.441, 22.638], [9.235, 5.458, 14.818], [7.437, 6.18, 20.681], [6.019, 9.963, 17.064], [7.44, 9.704, 18.474], [4.907, 2.686, 20.869], [4.906, 9.688, 20.878], [10.158, 6.189, 20.873], [2.135, 0.936, 22.628], [9.832, 4.441, 22.689], [1.833, 9.524, 18.607], [6.595, 4.403, 18.982], [8.687, 6.186, 22.266], [6.022, 0.938, 21.167], [9.83, 0.932, 22.684], [8.686, 2.687, 22.271], [6.401, 5.321, 16.084], [2.182, 2.69, 20.676], [4.678, 1.266, 16.769], [5.155, 4.539, 17.299], [7.437, 2.686, 20.684], [3.195, 7.937, 18.757], [10.158, 2.69, 20.88], [0.826, 0.747, 19.086], [10.415, 1.806, 17.494], [10.152, 9.686, 20.867], [7.391, 7.936, 22.634], [6.985, 9.219, 15.287], [2.182, 9.683, 20.675], [2.186, 6.185, 20.676], [7.39, 2.454, 18.589], [8.94, 5.231, 19.064], [4.576, 0.94, 22.688], [4.743, 8.088, 17.482], [3.434, 6.185, 22.264], [5.245, 6.084, 13.57], [7.074, 5.399, 14.19], [2.013, 6.21, 18.341], [6.168, 8.083, 18.933], [1.502, 2.918, 17.838], [2.101, 5.308, 14.12], [0.773, 4.44, 21.161], [6.122, 2.635, 17.139], [2.139, 7.938, 22.633], [3.393, 4.362, 18.837], [0.734, 7.967, 19.073], [8.685, 9.685, 22.264], [7.388, 0.94, 22.643], [9.481, 7.097, 15.98], [3.92, 6.239, 17.064], [4.578, 4.432, 22.683], [0.771, 7.94, 21.158], [6.02, 7.937, 21.164], [3.646, 1.629, 18.568], [6.289, 0.832, 19.13], [9.116, 3.408, 18.085], [8.671, 0.845, 18.125], [0.88, 6.603, 16.805], [8.354, -0.201, 14.325], [10.356, 0.092, 14.165], [6.682, 3.418, 13.963], [0.505, 4.923, 19.111], [2.942, 1.085, 15.593], [10.456, 7.752, 14.336], [6.277, 1.141, 12.576], [8.354, 8.882, 16.786], [2.46, 3.144, 14.547], [3.569, 7.066, 14.157], [7.639, 7.451, 14.731], [1.006, 10.102, 16.708], [10.578, 6.035, 13.105]]}, "run_times": ["melt and quench of 2 cells with the learned potential PET-MAD, 64 runs (156 atoms): 2,606 to 5,207 s each on 4 vCPUs (AMD EPYC, Intel Xeon).", "r²SCAN relaxation, 128 runs (156 atoms): 310 to 4,120 s each on 16 vCPUs (AMD EPYC, Intel Xeon).", "HSE06 single point, 4 runs (156 atoms): 414 to 1,351 s each on 16 vCPUs (AMD EPYC)."]}